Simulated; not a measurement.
{"formula": "La2MoO6", "space_group": "I-42m", "property": "point defect", "of": {"defect": "O vacancy", "site_is_one_of": [["O", "4d", 0, 0.5, 0.25], ["O", "8i", 0.231, 0.231, 0.0662]]}, "method": {"name": "r²SCAN supercell at one k-point, searched from several starting structures in PBEsol, corrected for its size, and set against HSE06's band edges", "program": "VASP 6.6.1, with our DFT code for the band edges and the permittivity, and pydefect 0.10.1 for the correction", "known_error": "Seven anion vacancies' levels were 0.6 eV from measured ones on average; formation energies were 0.5 eV off for Schottky and Frenkel pairs, nearly all in halides, and a like calculation of neutral oxygen vacancies was 0.8 eV off."}, "notes": ["Charges from +2 to 0 were calculated, in a supercell of 54 atoms whose images lie 9.6 Å apart. There, at one mean-value k-point, away from Γ, VASP relaxed six defect structures with PBEsol, and then, with r²SCAN, the best at each charge that the defect held. A relaxation stops, often at its first step in the second functional, once it is predicted to gain under 4 meV more in the first or 8 meV in the second, and that gain is counted. One that runs out of steps may have up to 50 meV left. The size correction (after Kumagai and Oba) uses a static permittivity of 11.4 to 16.6 by axis.", "The remaining notes are on the crystal's structure and ground state.", "A real form can lie above another if it is made at high pressure or temperature. DFT can also misrank two forms, as r²SCAN puts rutile above anatase, and hcp Co above bcc.", "In a wide-gap oxide of Ti, V, Nb, Ta, Mo or W, the gap in r²SCAN is typically 0 to 15% below the measured edge of absorption, by our tests."], "caution": "Some of these results are doubtful; see the notes after them.", "structure": {"cell": {"a": 4.289, "c": 16.211}, "sites": [["La", "4e", 0, 0, 0.3202], ["Mo", "2a", 0, 0, 0], ["O", "4d", 0, 0.5, 0.25], ["O", "8i", 0.231, 0.231, 0.0662]], "relaxed_in": "r²SCAN", "starting_structure": "a calculated one from the Materials Project"}, "values": {"stable_charges": null, "transition_levels": null, "formation_energy_with_fermi_level_at_valence_band_top_eV": null, "formation_energy_with_fermi_level_in_mid_gap_eV": null}, "ground_state": {"method": "r²SCAN", "program": "our DFT code", "energy_above_hull_meV_per_atom": 84, "magnetic_order": "none"}, "notes_on_the_results": {"notes": ["The band edges are HSE06's, by our DFT code, 5.0 eV apart. Aligned by the mean electrostatic potential, HSE06's valence-band top lies 0.65 eV below r²SCAN's, and its conduction-band bottom 0.39 eV above r²SCAN's, whose gap is 3.96 eV with the supercell's settings. Unless it is said below, a deep level stays put while those edges move, so its depth changes by that edge's shift.", "The defect's levels aren't settled, since at a charge of +2 the whole cell rearranged. Started from the same rearrangement, the perfect supercell gains nothing that matters in PBEsol, so the rearrangement is the defect's own, and reaches too far for this cell.", "The study goes on without counting those runs of the defect, so none of the numbers below is settled. That leaves no calculated state at a charge of +2, though one there may be stable. It may lie far lower, so any formation energy below may be far too high, and any charge beyond those that were calculated is a guess. As the Fermi level rises through the gap, the defect's charge goes from +1 to 0. (+1/0) lies 4.44 eV above the valence-band top and 0.57 eV below the conduction-band bottom.", "At a charge of +1, with one unpaired electron and 81% of the atoms' spin on four La, its 4 nearest La (at first 2.43 Å away) move about 0.15 Å outwards. At a charge of 0, its 4 nearest La (at first 2.43 Å away) move about 0.05 Å outwards.", "Formation energy, not settled: 2.98 eV with the Fermi level in mid-gap (0.48 eV at the valence-band top and 4.92 eV at the conduction-band bottom), under the conditions of growth that favour the defect most, with a chemical potential, counted from the element at 0 K, of −1.93 eV for O, in equilibrium with solid La₄Mo₂O₁₁ from the Materials Project. Under the conditions that favour it least, it costs 0.83 eV more. These energies put the crystal 28 meV per atom above its competing phases of other formulas, which is within the functional's error, so it is taken as level with them, which narrows the chemical potentials' range or fixes them.", "At a charge of 0 the defect can capture a hole from the valence-band top, which frees 4.44 eV. Its luminescence isn't settled, since its levels aren't, so these numbers are only for information. The atoms then move, by 1.9 amu^½ Å in mass-weighted distance, and give 0.52 eV to phonons, so the emission peaks at 3.92 eV. Of that relaxation, 0.34 eV is the correction for the cell's size, mostly for the ions' polarisation beyond it. The motion and its forces are only those within the cell. By the forces that set off that motion, the phonons' mean energy is 49 meV, and so the Huang–Rhys factor is 11. That makes the band 0.38 eV wide at half its height in the cold, and 0.44 eV at 300 K. The two states' parabolas cross 7.4 eV up, which is the classical barrier to capture without light. Any error in HSE06's gap passes into these energies.", "At a charge of +2 at least one starting structure didn't settle, or rearranged the whole cell, and is left out. It didn't settle on every site, so a lower one may have been missed. No run was made at a negative charge, since the search stops where PBEsol shows no level of the defect's own for more electrons, so such a state isn't ruled out.", "These further numbers aren't settled. A state at a charge of +2 isn't counted, since the whole cell rearranged. If it is counted, then by r²SCAN's own states, at +2, +1 and 0, (+2/0) lies 0.42 eV below the conduction-band bottom. The formation energy in mid-gap is then 0.75 eV, under the conditions of growth that favour the defect most.", "The remaining notes are on the crystal's structure and ground state.", "The crystal lies 84 meV per atom above another structure of this formula, one from the Materials Project in space group I4_1/acd."]}, "run_times": {"this_property": ["Our DFT code, r²SCAN single point (9 atoms, 64 k-points): 7 s on 4 vCPUs (AMD EPYC).", "Our DFT code, HSE06 single point with band energies (9 atoms, 75 k-points, bands at 5 k-points): 48 s on 16 vCPUs (Intel Xeon).", "Our DFT code, r²SCAN single point with band energies (9 atoms, 147 k-points, bands at 4 k-points): 6 s on 4 vCPUs (AMD EPYC).", "Our DFT code, r²SCAN DFPT Γ-point phonons, permittivity and Born charges with their ground state (9 atoms, 64 k-points, further k-points of its own for the field's response): 13 s on 16 vCPUs (AMD EPYC).", "pydefect, finite-size charge corrections, 8 runs: 2 s each on 4 vCPUs, summing to 16 s.", "Its runs, timed or not, include those on the perfect crystal, and any on an element, but not those behind its hull of competing phases."]}}